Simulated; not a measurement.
{"pair": "O–Ga", "atomic_numbers": [8, 31], "series": ["Short-range repulsion between O and another atom", "Short-range repulsion between Ga and another atom"], "about": "The energy of two neutral atoms as they're pushed together, over that of the separate atoms in the same method. It sets how an ion scatters and slows in plasma etching, sputtering and implantation. Each value is that of the lowest electronic state found with the nuclei at rest. A real collision can be too fast to stay in that state, and can eject electrons, and in a solid the neighbours change the last few eV.", "method": "All-electron calculations in PySCF, spin-unrestricted, with scalar relativity (spin-free X2C), Gaussian nuclei, density fitting and no spin–orbit coupling. The basis is Dyall's uncontracted all-electron triple-zeta one, to which we added even-tempered diffuse functions, and d and f functions in its gaps. It has no counterpoise correction. Of the functionals, r²SCAN is the main one, and only ωB97M-V has a term for dispersion.", "search": "At each distance r²SCAN searched the spins and the numbers of filled σ, π, δ and φ orbitals, in the like double-zeta basis, with real orbitals and the symmetry C2v. It moved one electron at a time, tried the neighbouring distances' configurations and orbitals, and tried opposite spins on the two atoms. The other methods ranked up to twelve of its configurations within 2 eV of its lowest, in that basis. Its own lowest few and each of theirs were then run in the triple-zeta basis, where each method gives its lowest. They all start from r²SCAN's orbitals, so they can miss a state that it puts higher or lacks, as where Hartree–Fock would part the two spins further, or slide into another of the same symmetry. No solution's stability was tested, so one may be a saddle point, and too high. For each free atom, up to eight within 2 eV were run in every method. A d-block atom was also run from every high-spin filling of its s and d orbitals, and of their hybrids. Under about 100 eV, Hartree–Fock then made a like search of its own for the pair, and gives the lower of its two results. MP2 and CCSD(T) weren't run on that search's states.", "correlated_methods": "CCSD(T) is unrestricted MP2 in the triple-zeta basis, plus the difference between CCSD(T) and MP2 in the double-zeta one, without its highest empty orbitals. For the pair it's the lowest over the configurations that are lowest in r²SCAN, ωB97M-V or MP2. A run with an amplitude over 0.6 has broken down, and isn't counted, for the pair or for an atom. CCSD(T) also needs the same Hartree–Fock determinant in both bases. So under 100 eV it isn't given where a jump in the difference between their MP2 correlation energies suggests otherwise, as at about 0.2% of points. MP2 and CCSD(T) correlate the outer 29 of the 39 electrons, and are given only at distances where a gap still lies between those and the rest. In MP2 tests of four heavy pairs that freeze shallow shells, that raised the repulsion by up to 4% at 20 to 110 eV, and by up to 16% at a few eV.", "formulas": "ZBL, Kr–C and Molière aren't calculations of this pair. They're the general screened Coulomb formulas that simulators of sputtering and implantation use, with the last two on Firsov's screening length, as in SDTrimSP's manual (Mutzke et al., report IPP 2019-02).", "numerical_checks": "A sample of 89 pairs was searched again, about twice as widely. Atoms with open d shells are the hardest to search, and there is one such atom in 39 of those pairs, and two in 14. Of the sample's 1845 distances, the second search was over 0.05 eV lower at 5 (at worst by 0.08 eV, for Mg–La at 2.2 Å, or 4% of its energy of 2.11 eV), and the first at 4 (at worst by 0.12 eV, for Br–Zr at 2 Å, or 7.1% of its energy of -1.67 eV). At 24 test geometries of 12 pairs, a much finer grid, exact integrals on the same density, and dropping fewer nearly dependent functions each moved r²SCAN's repulsion by at most 0.004 eV, and at most 0.7%.", "lab_check": "This sort of pair hasn't been checked against measurements, which we have only for pairs of noble gases. Pairs of noble gases missed our check against 26 curves of 14 pairs, which were fitted to the scattering of fast beams between 1954 and 1974, and mostly come from one review (Leonas, Sov. Phys. Usp. 15, 266 (1973)). At the middles of those curves, from 0.4 to 78 eV, r²SCAN's closest approach is off by a mean 5.4% (the mark was 5%, the signed mean is +3.7% and the worst 13%), CCSD(T)'s by 5.4% and the ZBL formula's by 9.7%. In its changes between pairs, of a mean 0.61 Å, r²SCAN is off by 21% (the mark was a third), with the right sign in 219 of the 222 over 0.1 Å.", "doubts": ["Some of these results are doubtful; see the notes after them."], "free_atoms_in_r²SCAN": {"O": {"spin": 2, "highest_filled_level_eV": -7.9}, "Ga": {"spin": 1, "highest_filled_level_eV": -3.18}}, "energies_eV": [{"distance_Å": 0.125, "r²SCAN": 11729.4, "LDA": 11720.1, "PBE0": 11728.5, "ωB97M-V": 11731.2, "Hartree–Fock": 11732.2, "MP2": 11731.7, "CCSD(T)": 11731.0, "ZBL": 11747.1, "Kr–C": 11881.6, "Molière": 11374.2}, {"distance_Å": 0.15, "r²SCAN": 8436.6, "LDA": 8428.2, "PBE0": 8435.6, "ωB97M-V": 8437.9, "Hartree–Fock": 8437.7, "MP2": 8437.7, "CCSD(T)": 8436.9, "ZBL": 8527.0, "Kr–C": 8637.9, "Molière": 8282.2}, {"distance_Å": 0.2, "r²SCAN": 4790.8, "LDA": 4783.7, "PBE0": 4790.1, "ωB97M-V": 4792.0, "Hartree–Fock": 4790.5, "MP2": 4790.9, "CCSD(T)": 4790.1, "ZBL": 4936.5, "Kr–C": 5043.9, "Molière": 4865.3}, {"distance_Å": 0.25, "r²SCAN": 3012.2, "LDA": 3005.3, "PBE0": 3011.5, "ωB97M-V": 3013.5, "Hartree–Fock": 3012.4, "MP2": 3012.5, "CCSD(T)": 3011.7, "ZBL": 3101.8, "Kr–C": 3210.6, "Molière": 3138.4}, {"distance_Å": 0.3, "r²SCAN": 2039.0, "LDA": 2032.2, "PBE0": 2039.1, "ωB97M-V": 2040.9, "Hartree–Fock": 2043.0, "MP2": 2041.7, "CCSD(T)": 2040.9, "ZBL": 2058.8, "Kr–C": 2161.0, "Molière": 2157.9}, {"distance_Å": 0.35, "r²SCAN": 1389.6, "LDA": 1384.0, "PBE0": 1389.6, "ωB97M-V": 1391.1, "Hartree–Fock": 1393.1, "MP2": 1391.1, "CCSD(T)": 1391.0, "ZBL": 1422.9, "Kr–C": 1512.8, "Molière": 1553.2}, {"distance_Å": 0.4, "r²SCAN": 954.7, "LDA": 950.3, "PBE0": 954.7, "ωB97M-V": 955.9, "Hartree–Fock": 956.9, "MP2": 955.3, "CCSD(T)": 955.3, "ZBL": 1014.8, "Kr–C": 1090.6, "Molière": 1155.9}, {"distance_Å": 0.45, "r²SCAN": 670.7, "LDA": 666.8, "PBE0": 670.8, "ωB97M-V": 671.6, "Hartree–Fock": 672.7, "MP2": 670.9, "CCSD(T)": 671.1, "ZBL": 742.5, "Kr–C": 804.7, "Molière": 882.0}, {"distance_Å": 0.5, "r²SCAN": 482.4, "LDA": 478.9, "PBE0": 482.6, "ωB97M-V": 483.3, "Hartree–Fock": 484.7, "MP2": 482.5, "CCSD(T)": 482.9, "ZBL": 554.8, "Kr–C": 605.1, "Molière": 685.8}, {"distance_Å": 0.6, "r²SCAN": 266.0, "LDA": 262.8, "PBE0": 266.2, "ωB97M-V": 266.7, "Hartree–Fock": 268.7, "MP2": 266.0, "CCSD(T)": 266.5, "ZBL": 325.7, "Kr–C": 358.3, "Molière": 431.7}, {"distance_Å": 0.7, "r²SCAN": 156.1, "LDA": 153.3, "PBE0": 156.3, "ωB97M-V": 156.8, "Hartree–Fock": 159.1, "MP2": 156.4, "CCSD(T)": 156.9, "ZBL": 201.3, "Kr–C": 222.6, "Molière": 282.0}, {"distance_Å": 0.8, "r²SCAN": 94.07, "LDA": 91.47, "PBE0": 94.39, "ωB97M-V": 94.76, "Hartree–Fock": 97.83, "MP2": 94.27, "CCSD(T)": 94.95, "ZBL": 129.3, "Kr–C": 143.6, "Molière": 188.8}, {"distance_Å": 0.9, "r²SCAN": 55.34, "LDA": 53.01, "PBE0": 55.74, "ωB97M-V": 56.02, "Hartree–Fock": 59.54, "MP2": 55.39, "CCSD(T)": 56.19, "ZBL": 85.5, "Kr–C": 95.46, "Molière": 128.6}, {"distance_Å": 1.0, "r²SCAN": 30.73, "LDA": 28.67, "PBE0": 31.18, "ωB97M-V": 31.37, "Hartree–Fock": 34.91, "MP2": 30.67, "CCSD(T)": 31.51, "ZBL": 57.9, "Kr–C": 64.94, "Molière": 88.78}, {"distance_Å": 1.1, "r²SCAN": 15.42, "LDA": 13.59, "PBE0": 15.87, "ωB97M-V": 16.0, "Hartree–Fock": 19.39, "MP2": 15.19, "CCSD(T)": 16.09, "ZBL": 39.98, "Kr–C": 45.01, "Molière": 61.93}, {"distance_Å": 1.2, "r²SCAN": 6.164, "LDA": 4.525, "PBE0": 6.594, "ωB97M-V": 6.681, "Hartree–Fock": 9.836, "MP2": 5.908, "CCSD(T)": 6.719, "ZBL": 28.08, "Kr–C": 31.67, "Molière": 43.57}, {"distance_Å": 1.3, "r²SCAN": 0.772, "LDA": -0.725, "PBE0": 1.182, "ωB97M-V": 1.239, "Hartree–Fock": 4.23, "MP2": 0.523, "CCSD(T)": 1.239, "ZBL": 20.02, "Kr–C": 22.55, "Molière": 30.87}, {"distance_Å": 1.4, "r²SCAN": -2.212, "LDA": -3.605, "PBE0": -1.817, "ωB97M-V": -1.779, "Hartree–Fock": 1.144, "MP2": -2.462, "CCSD(T)": -1.807, "ZBL": 14.46, "Kr–C": 16.22, "Molière": 22.0}, {"distance_Å": 1.5, "r²SCAN": -3.722, "LDA": -5.04, "PBE0": -3.341, "ωB97M-V": -3.314, "Hartree–Fock": -0.435, "MP2": -3.768, "CCSD(T)": -3.331, "ZBL": 10.58, "Kr–C": 11.75, "Molière": 15.76}], "closest_approach": {"about": "The turning point of a head-on collision with that energy in the centre-of-mass frame, by interpolating each method's energies.", "values": [{"energy_eV": 1, "distance_Å": {"r²SCAN": 1.294, "LDA": 1.26, "PBE0": 1.305, "ωB97M-V": 1.306, "Hartree–Fock": 1.406, "MP2": 1.288, "CCSD(T)": 1.306, "ZBL": 2.388, "Kr–C": 2.319, "Molière": 2.37}, "formulas'_errors_in_%_of_r²SCAN's_distance": {"ZBL": 84.5, "Kr–C": 79.2, "Molière": 83.1}, "of_the_methods_but_Hartree–Fock": {"spread_in_%_of_r²SCAN's_distance": 3.5, "against_ZBL": "all stop the atoms closer together"}}, {"energy_eV": 3, "distance_Å": {"r²SCAN": 1.252, "LDA": 1.224, "PBE0": 1.26, "ωB97M-V": 1.261, "Hartree–Fock": 1.333, "MP2": 1.247, "CCSD(T)": 1.261, "ZBL": 1.944, "Kr–C": 1.945, "Molière": 2.015}, "formulas'_errors_in_%_of_r²SCAN's_distance": {"ZBL": 55.3, "Kr–C": 55.4, "Molière": 61.0}, "of_the_methods_but_Hartree–Fock": {"spread_in_%_of_r²SCAN's_distance": 3.0, "against_ZBL": "all stop the atoms closer together"}}, {"energy_eV": 10, "distance_Å": {"r²SCAN": 1.152, "LDA": 1.134, "PBE0": 1.157, "ωB97M-V": 1.158, "Hartree–Fock": 1.198, "MP2": 1.149, "CCSD(T)": 1.159, "ZBL": 1.518, "Kr–C": 1.551, "Molière": 1.639}, "formulas'_errors_in_%_of_r²SCAN's_distance": {"ZBL": 31.8, "Kr–C": 34.6, "Molière": 42.2}, "of_the_methods_but_Hartree–Fock": {"spread_in_%_of_r²SCAN's_distance": 2.2, "against_ZBL": "all stop the atoms closer together"}}, {"energy_eV": 30, "distance_Å": {"r²SCAN": 1.004, "LDA": 0.993, "PBE0": 1.006, "ωB97M-V": 1.007, "Hartree–Fock": 1.027, "MP2": 1.003, "CCSD(T)": 1.008, "ZBL": 1.181, "Kr–C": 1.216, "Molière": 1.308}, "formulas'_errors_in_%_of_r²SCAN's_distance": {"ZBL": 17.6, "Kr–C": 21.1, "Molière": 30.3}, "of_the_methods_but_Hartree–Fock": {"spread_in_%_of_r²SCAN's_distance": 1.5, "against_ZBL": "all stop the atoms closer together"}}, {"energy_eV": 100, "distance_Å": {"r²SCAN": 0.788, "LDA": 0.783, "PBE0": 0.789, "ωB97M-V": 0.789, "Hartree–Fock": 0.796, "MP2": 0.788, "CCSD(T)": 0.79, "ZBL": 0.861, "Kr–C": 0.888, "Molière": 0.968}, "formulas'_errors_in_%_of_r²SCAN's_distance": {"ZBL": 9.3, "Kr–C": 12.7, "Molière": 22.8}, "of_the_methods_but_Hartree–Fock": {"spread_in_%_of_r²SCAN's_distance": 0.9, "against_ZBL": "all stop the atoms closer together"}}, {"energy_eV": 300, "distance_Å": {"r²SCAN": 0.579, "LDA": 0.577, "PBE0": 0.579, "ωB97M-V": 0.579, "Hartree–Fock": 0.58, "MP2": 0.579, "CCSD(T)": 0.579, "ZBL": 0.616, "Kr–C": 0.636, "Molière": 0.685}, "formulas'_errors_in_%_of_r²SCAN's_distance": {"ZBL": 6.5, "Kr–C": 9.9, "Molière": 18.4}, "of_the_methods_but_Hartree–Fock": {"spread_in_%_of_r²SCAN's_distance": 0.4, "against_ZBL": "all stop the atoms closer together"}}, {"energy_eV": 1000, "distance_Å": {"r²SCAN": 0.3937, "LDA": 0.393, "PBE0": 0.3937, "ωB97M-V": 0.3938, "Hartree–Fock": 0.394, "MP2": 0.3938, "CCSD(T)": 0.3938, "ZBL": 0.4023, "Kr–C": 0.4139, "Molière": 0.4263}, "formulas'_errors_in_%_of_r²SCAN's_distance": {"ZBL": 2.2, "Kr–C": 5.1, "Molière": 8.3}, "of_the_methods_but_Hartree–Fock": {"spread_in_%_of_r²SCAN's_distance": 0.2, "against_ZBL": "all stop the atoms closer together"}}, {"energy_eV": 3000, "distance_Å": {"r²SCAN": 0.2505, "LDA": 0.2502, "PBE0": 0.2505, "ωB97M-V": 0.2505, "Hartree–Fock": 0.2505, "MP2": 0.2505, "CCSD(T)": 0.2505, "ZBL": 0.2539, "Kr–C": 0.2582, "Molière": 0.2556}, "formulas'_errors_in_%_of_r²SCAN's_distance": {"ZBL": 1.3, "Kr–C": 3.1, "Molière": 2.1}, "of_the_methods_but_Hartree–Fock": {"spread_in_%_of_r²SCAN's_distance": 0.1, "against_ZBL": "all stop the atoms closer together"}}]}, "momentum_transfer_cross_section": {"about": "The classical scattering integral of 1 − cos θ over the impact area, at that energy in the centre-of-mass frame, by our own quadrature. A calculated curve counts only where it's positive, so the pair's attraction is left out. The nuclear stopping is the energy that the moving atom loses to one at rest, integrated over the impact area, and so is that area times half its loss in a head-on collision. It's for the elements' mean masses, and leaves out electronic stopping.", "values": [{"energy_eV": 100, "area_Å²": {"r²SCAN": 2.34, "LDA": 2.3, "PBE0": 2.34, "ωB97M-V": 2.35, "Hartree–Fock": 2.39, "MP2": 2.34, "CCSD(T)": 2.35, "ZBL": 2.86, "Kr–C": 3.04, "Molière": 3.59}, "formulas'_errors_in_%_of_r²SCAN's_area": {"ZBL": 22.1, "Kr–C": 30.1, "Molière": 53.6}, "nuclear_stopping": {"O on Ga": {"energy_in_the_laboratory_eV": 123, "eV_Å²": {"r²SCAN": 87.3, "ZBL": 107.0}}, "Ga on O": {"energy_in_the_laboratory_eV": 536, "eV_Å²": {"r²SCAN": 380.0, "ZBL": 464.0}}}}, {"energy_eV": 300, "area_Å²": {"r²SCAN": 1.33, "LDA": 1.32, "PBE0": 1.34, "ωB97M-V": 1.34, "Hartree–Fock": 1.34, "MP2": 1.34, "CCSD(T)": 1.34, "ZBL": 1.52, "Kr–C": 1.62, "Molière": 1.92}, "formulas'_errors_in_%_of_r²SCAN's_area": {"ZBL": 14.1, "Kr–C": 21.6, "Molière": 43.5}, "nuclear_stopping": {"O on Ga": {"energy_in_the_laboratory_eV": 369, "eV_Å²": {"r²SCAN": 149.0, "ZBL": 171.0}}, "Ga on O": {"energy_in_the_laboratory_eV": 1607, "eV_Å²": {"r²SCAN": 651.0, "ZBL": 743.0}}}}, {"energy_eV": 1000, "area_Å²": {"r²SCAN": 0.636, "LDA": 0.633, "PBE0": 0.635, "ωB97M-V": 0.636, "Hartree–Fock": 0.636, "MP2": 0.636, "CCSD(T)": 0.636, "ZBL": 0.685, "Kr–C": 0.729, "Molière": 0.809}, "formulas'_errors_in_%_of_r²SCAN's_area": {"ZBL": 7.8, "Kr–C": 14.7, "Molière": 27.4}, "nuclear_stopping": {"O on Ga": {"energy_in_the_laboratory_eV": 1229, "eV_Å²": {"r²SCAN": 237.0, "ZBL": 256.0}}, "Ga on O": {"energy_in_the_laboratory_eV": 5358, "eV_Å²": {"r²SCAN": 1030.0, "ZBL": 1110.0}}}}, {"energy_eV": 3000, "area_Å²": {"r²SCAN": 0.287, "LDA": 0.287, "PBE0": 0.287, "ωB97M-V": 0.288, "Hartree–Fock": 0.288, "MP2": 0.288, "CCSD(T)": 0.288, "ZBL": 0.293, "Kr–C": 0.307, "Molière": 0.314}, "formulas'_errors_in_%_of_r²SCAN's_area": {"ZBL": 1.9, "Kr–C": 6.8, "Molière": 9.1}, "nuclear_stopping": {"O on Ga": {"energy_in_the_laboratory_eV": 3688, "eV_Å²": {"r²SCAN": 322.0, "ZBL": 328.0}}, "Ga on O": {"energy_in_the_laboratory_eV": 16074, "eV_Å²": {"r²SCAN": 1400.0, "ZBL": 1430.0}}}}]}, "electronic_states": {"about": "In r²SCAN. The screening is the energy as a share of the bare nuclei's repulsion. The spin is the excess of electrons with one spin over those with the other, or 2S. Where S² is well over S(S + 1), the determinant mixes several spin states, and its spin needn't be the true ground state's. Other methods' spins are given where their lowest configuration's differs. A dipole is positive if the second atom's end is. The next configuration's energy is over the lowest's, and is given only where one that was run lies within 1 eV. It has to differ in its numbers of σ, π, δ or φ electrons, or of doubly filled orbitals.", "values": [{"distance_Å": 0.125, "screening": 0.411, "electrons": "19 σ, 16 π, 4 δ", "spin": 1, "S²": 0.75, "highest_filled_level_eV": -2.44, "dipole_D": 3.58, "next_configuration_eV": 0.52, "starts_tried": 7}, {"distance_Å": 0.15, "screening": 0.354, "electrons": "19 σ, 16 π, 4 δ", "spin": 1, "S²": 0.75, "highest_filled_level_eV": -2.39, "dipole_D": 3.28, "next_configuration_eV": 0.12, "starts_tried": 8}, {"distance_Å": 0.2, "screening": 0.268, "electrons": "18 σ, 17 π, 4 δ", "spin": 1, "S²": 0.75, "highest_filled_level_eV": -1.54, "dipole_D": -3.06, "next_configuration_eV": 0.36, "starts_tried": 8}, {"distance_Å": 0.25, "screening": 0.211, "electrons": "18 σ, 17 π, 4 δ", "spin": 1, "S²": 0.75, "highest_filled_level_eV": -1.8, "dipole_D": -2.16, "next_configuration_eV": 0.51, "starts_tried": 8}, {"distance_Å": 0.3, "screening": 0.171, "electrons": "19 σ, 16 π, 4 δ", "spin": 1, "S²": 0.75, "highest_filled_level_eV": -2.03, "dipole_D": 0.27, "next_configuration_eV": 0.77, "starts_tried": 8}, {"distance_Å": 0.35, "screening": 0.136, "electrons": "19 σ, 16 π, 4 δ", "spin": 1, "S²": 0.75, "highest_filled_level_eV": -3.11, "dipole_D": 1.5, "starts_tried": 6}, {"distance_Å": 0.4, "screening": 0.107, "electrons": "19 σ, 16 π, 4 δ", "spin": 1, "S²": 0.75, "highest_filled_level_eV": -2.96, "dipole_D": 2.34, "starts_tried": 6}, {"distance_Å": 0.45, "screening": 0.0845, "electrons": "19 σ, 16 π, 4 δ", "spin": 1, "S²": 0.75, "highest_filled_level_eV": -2.74, "dipole_D": 2.97, "starts_tried": 6}, {"distance_Å": 0.5, "screening": 0.0675, "electrons": "19 σ, 16 π, 4 δ", "spin": 1, "S²": 0.75, "highest_filled_level_eV": -2.54, "dipole_D": 3.54, "starts_tried": 6}, {"distance_Å": 0.6, "screening": 0.0447, "electrons": "19 σ, 16 π, 4 δ", "spin": 1, "S²": 0.75, "highest_filled_level_eV": -2.23, "dipole_D": 4.55, "next_configuration_eV": 0.49, "starts_tried": 8}, {"distance_Å": 0.7, "screening": 0.0306, "electrons": "18 σ, 17 π, 4 δ", "spin": 1, "S²": 0.75, "highest_filled_level_eV": -1.67, "dipole_D": -2.61, "next_configuration_eV": 0.29, "starts_tried": 8}, {"distance_Å": 0.8, "screening": 0.0211, "electrons": "19 σ, 16 π, 4 δ", "spin": 1, "S²": 0.75, "highest_filled_level_eV": -1.99, "dipole_D": -2.52, "next_configuration_eV": 0.39, "starts_tried": 6}, {"distance_Å": 0.9, "screening": 0.0139, "electrons": "19 σ, 16 π, 4 δ", "spin": 1, "S²": 0.75, "highest_filled_level_eV": -3.03, "dipole_D": -1.28, "starts_tried": 6}, {"distance_Å": 1.0, "screening": 0.0086, "electrons": "19 σ, 16 π, 4 δ", "spin": 1, "S²": 0.75, "highest_filled_level_eV": -4.36, "dipole_D": 0.02, "starts_tried": 6}, {"distance_Å": 1.1, "screening": 0.00475, "electrons": "19 σ, 16 π, 4 δ", "spin": 1, "S²": 0.75, "highest_filled_level_eV": -5.37, "dipole_D": 1.02, "starts_tried": 5}, {"distance_Å": 1.2, "screening": 0.00207, "electrons": "19 σ, 16 π, 4 δ", "spin": 1, "S²": 0.75, "highest_filled_level_eV": -6.05, "dipole_D": 1.8, "starts_tried": 5}, {"distance_Å": 1.3, "screening": 0.000281, "electrons": "19 σ, 16 π, 4 δ", "spin": 1, "S²": 0.75, "highest_filled_level_eV": -6.5, "dipole_D": 2.38, "starts_tried": 6}, {"distance_Å": 1.4, "screening": -0.000867, "electrons": "19 σ, 16 π, 4 δ", "spin": 1, "S²": 0.76, "highest_filled_level_eV": -6.83, "dipole_D": 2.84, "starts_tried": 6}, {"distance_Å": 1.5, "screening": -0.00156, "electrons": "19 σ, 16 π, 4 δ", "spin": 1, "S²": 0.76, "highest_filled_level_eV": -7.07, "dipole_D": 3.18, "starts_tried": 6}]}, "convergence_with_the_basis": [{"distance_Å": 0.25, "r²SCAN_eV": {"double_zeta": 3041.1, "triple_zeta": 3012.2, "quadruple_zeta": 3010.9}, "triple_over_quadruple_in_%": 0.0}, {"distance_Å": 0.6, "r²SCAN_eV": {"double_zeta": 270.4, "triple_zeta": 266.0, "quadruple_zeta": 265.7}, "triple_over_quadruple_in_%": 0.1}, {"distance_Å": 1.0, "r²SCAN_eV": {"double_zeta": 31.14, "triple_zeta": 30.73, "quadruple_zeta": 30.66}, "triple_over_quadruple_in_%": 0.2}, {"distance_Å": 1.2, "r²SCAN_eV": {"double_zeta": 6.288, "triple_zeta": 6.164, "quadruple_zeta": 6.146}, "triple_over_quadruple_in_%": 0.3}], "against_VASP": {"about": "How close VASP's PAW files can come. These are other runs than those above: r²SCAN without spin and with Fermi smearing of 0.3 eV, for the pair and its atoms, so that both codes treat spin and occupations alike. The values are free energies. VASP had its PBE-made files, a cubic box of 11 Å and the stated cutoff. Its error is against PySCF with all electrons, and includes those of its frozen cores, its overlapping spheres, its cutoff and its box, and that of PySCF's basis. The box's reached 3.5% in tests with Cs, at 3 eV. VASP's error is given as a percentage only where the all-electron repulsion is over 3 eV. A null is a run that didn't converge or finish, as VASP's may not where its spheres overlap far.", "values": [{"distance_Å": 0.7, "all_electrons_eV": 154.3, "VASP_eV": {"O and Ga at 400 eV": 121.8, "O and Ga_d at 400 eV": 204.0, "O_h_GW and Ga_sv_GW at 900 eV": 201.2}, "error_in_%": {"O and Ga at 400 eV": -21.0, "O and Ga_d at 400 eV": 32.3, "O_h_GW and Ga_sv_GW at 900 eV": 30.4}}, {"distance_Å": 0.8, "all_electrons_eV": 92.44, "VASP_eV": {"O and Ga at 400 eV": 76.75, "O and Ga_d at 400 eV": 115.5, "O_h_GW and Ga_sv_GW at 900 eV": 109.8}, "error_in_%": {"O and Ga at 400 eV": -17.0, "O and Ga_d at 400 eV": 25.0, "O_h_GW and Ga_sv_GW at 900 eV": 18.8}}, {"distance_Å": 0.9, "all_electrons_eV": 53.89, "VASP_eV": {"O and Ga at 400 eV": 45.99, "O and Ga_d at 400 eV": 63.1, "O_h_GW and Ga_sv_GW at 900 eV": 59.92}, "error_in_%": {"O and Ga at 400 eV": -14.7, "O and Ga_d at 400 eV": 17.1, "O_h_GW and Ga_sv_GW at 900 eV": 11.2}}, {"distance_Å": 1.0, "all_electrons_eV": 29.32, "VASP_eV": {"O and Ga at 400 eV": 25.88, "O and Ga_d at 400 eV": 32.24, "O_h_GW and Ga_sv_GW at 900 eV": 31.45}, "error_in_%": {"O and Ga at 400 eV": -11.7, "O and Ga_d at 400 eV": 10.0, "O_h_GW and Ga_sv_GW at 900 eV": 7.3}}, {"distance_Å": 1.1, "all_electrons_eV": 14.03, "VASP_eV": {"O and Ga at 400 eV": 13.04, "O and Ga_d at 400 eV": 14.57, "O_h_GW and Ga_sv_GW at 900 eV": 14.67}, "error_in_%": {"O and Ga at 400 eV": -7.0, "O and Ga_d at 400 eV": 3.9, "O_h_GW and Ga_sv_GW at 900 eV": 4.6}}, {"distance_Å": 1.2, "all_electrons_eV": 4.783, "VASP_eV": {"O and Ga at 400 eV": 4.933, "O and Ga_d at 400 eV": 4.742, "O_h_GW and Ga_sv_GW at 900 eV": 4.935}, "error_in_%": {"O and Ga at 400 eV": 3.1, "O and Ga_d at 400 eV": -0.9, "O_h_GW and Ga_sv_GW at 900 eV": 3.2}}, {"distance_Å": 1.3, "all_electrons_eV": -0.609, "VASP_eV": {"O and Ga at 400 eV": -0.087, "O and Ga_d at 400 eV": -0.617, "O_h_GW and Ga_sv_GW at 900 eV": -0.56}}, {"distance_Å": 1.4, "all_electrons_eV": -3.597, "VASP_eV": {"O and Ga at 400 eV": -3.069, "O and Ga_d at 400 eV": -3.511, "O_h_GW and Ga_sv_GW at 900 eV": -3.563}}, {"distance_Å": 1.5, "all_electrons_eV": -5.117, "VASP_eV": {"O and Ga at 400 eV": -4.718, "O and Ga_d at 400 eV": -5.006, "O_h_GW and Ga_sv_GW at 900 eV": -5.088}}, {"distance_Å": 1.6, "all_electrons_eV": -5.77, "VASP_eV": {"O and Ga at 400 eV": -5.52, "O and Ga_d at 400 eV": -5.679, "O_h_GW and Ga_sv_GW at 900 eV": -5.749}}, {"distance_Å": 1.8, "all_electrons_eV": -5.846, "VASP_eV": {"O and Ga at 400 eV": -5.785, "O and Ga_d at 400 eV": -5.804, "O_h_GW and Ga_sv_GW at 900 eV": -5.834}}, {"distance_Å": 2.0, "all_electrons_eV": -5.35, "VASP_eV": {"O and Ga at 400 eV": -5.348, "O and Ga_d at 400 eV": -5.335, "O_h_GW and Ga_sv_GW at 900 eV": -5.341}}]}, "notes_on_the_results": {"doubts": ["At 0.3 Å a coupled-cluster amplitude is over 0.25, so one determinant describes the pair poorly, and MP2 and CCSD(T) are less sure there."]}, "run_times": ["a free atom's levels in PySCF, in r²SCAN and then Hartree–Fock, to choose its frozen core, 2 runs (1 atoms): 2 to 3 s each on 16 vCPUs (AMD EPYC).", "all-electron runs of a free atom in PySCF: a search of its configurations in r²SCAN, and then LDA, PBE0, ωB97M-V, Hartree–Fock, MP2 and CCSD(T), 2 runs (1 atoms): 5 to 21 s each on 16 vCPUs (AMD EPYC).", "all-electron runs of the pair at each distance in PySCF: a search of its configurations in r²SCAN, and then LDA, PBE0, ωB97M-V, Hartree–Fock, MP2 and CCSD(T) (2 atoms): 948 s on 16 vCPUs (AMD EPYC).", "a search of the pair's configurations, in all-electron Hartree–Fock in PySCF (2 atoms): 119 s on 16 vCPUs (Intel Xeon).", "all-electron r²SCAN single points without spin in PySCF, of the pair and its atoms (2 atoms): 56 s on 16 vCPUs (AMD EPYC)."]}